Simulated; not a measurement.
{"formula": "K4MnNp3O12", "space_group": "Im-3m", "property": "relaxed structure and formation energy", "method": {"name": "r²SCAN+U (U = 1.7 eV on Mn and 1 eV on Np)", "program": "dft", "known_error": "On 18 oxides and halides of Np and Pu in our tests, each left out of the fit of its elements' energies, it missed measured formation enthalpies by 0.04 eV per atom on average, but, partly against estimated enthalpies, it put some halides 0.05 to 0.27 too low."}, "notes": ["A learned potential took the relaxation's first steps, and DFT finished it. No distortion of lower symmetry was looked for, except any that an order of spins or orbitals brings, so the crystal may be unstable against one.", "The values with spin–orbit coupling rest on a further run, with no atom moved and the spins started along c. All the others leave it out.", "The hull is built from a list of measured and predicted phases of these elements, in the same method. Most of those were relaxed by a learned potential and then loosely by DFT, which in a few left the potential's cell as it was.", "The energies of the metals with a U, and of O₂, F₂ and Cl₂, each have a shift that is fitted to measured formation enthalpies.", "A label such as O1 counts that element's sites, in the structure's order.", "The formation energy is relative to bcc K, Mn's fitted energy, Np's fitted energy and O₂'s fitted energy.", "Our list of phases has no other structure of this formula, so none was compared.", "The moments on neptunium are the spins alone, without the orbital moment, which opposes the spin and is usually as large or larger. The real moments on neptunium, and their order, may be quite different, or they may vanish.", "Neptunium has no stable isotope, so this crystal is radioactive.", "The formation energy isn't corrected for spin–orbit coupling.", "In our tests on oxides, the gap in r²SCAN with a U missed measured ones by 0.5 eV on average, and was about as often too wide as too narrow.", "With spin–orbit coupling a gap in r²SCAN+U is usually too narrow, so it needn't be nearer the real one than the gap without.", "r²SCAN+U can choose the wrong magnetic order, or give one to a crystal that really has none."], "caution": "Some of these results are doubtful; see the notes after them.", "structure": {"cell": {"a": 8.429}, "sites": [["K", "8c", 0.25, 0.25, 0.25], ["Mn", "2a", 0, 0, 0], ["Np", "6b", 0, 0.5, 0.5], ["O", "12d", 0.25, 0, 0.5], ["O", "12e", 0.2671, 0, 0]], "relaxed_in": "r²SCAN+U (U = 1.7 eV on Mn and 1 eV on Np)", "before_relaxation": {"source": "a calculated one from the Alexandria database", "space_group": "Im-3m", "cell": {"a": 8.514}, "sites": [["K", "8c", 0.25, 0.25, 0.25], ["Mn", "2a", 0, 0, 0], ["Np", "6b", 0, 0.5, 0.5], ["O", "12d", 0.25, 0, 0.5], ["O", "12e", 0.2681, 0, 0]]}}, "values": {"formation_energy_eV_per_atom": -2.693, "energy_above_hull_meV_per_atom": 13, "band_gap_eV": 2.03, "density_g_per_cm3": 6.18, "volume_Å3_per_atom": 14.97, "magnetic_order": "antiferromagnetic", "kind_of_order_is_decided_in_this_method": true, "net_moment_μB_per_formula_unit": 0.0, "band_gap_with_spin_orbit_eV": 1.48, "dimensions_of_bonding": 3, "is_polar": false, "nearest_neighbours_Å": {"Np–O": 1.96, "Mn–O": 2.25, "K–O": 2.98}, "neighbours": {"K": "12 O at 2.98 Å [KO₁₂ cuboctahedron]", "Mn": "6 O at 2.25 Å [MnO₆ octahedron]", "Np": "6 O (2 at 1.96 and 4 at 2.11 Å) [NpO₆ octahedron]", "O1": "2 Np at 2.11 Å (180° apart) and 4 K at 2.98 Å", "O2": "1 Np at 1.96 Å, 1 Mn at 2.25 Å and 4 K at 2.98 Å"}, "shortest_distances_of_other_pairs_Å": {"K–Mn": 3.65, "K–Np": 3.65}, "lowest_mixture_of_other_formulas": [{"formula": "K2NpO4", "space_group": "I4/mmm", "share_of_atoms": 0.438, "formation_energy_eV_per_atom": -2.67, "structure_is_from": "the Materials Project"}, {"formula": "K2Np2O7", "space_group": "Imma", "share_of_atoms": 0.275, "formation_energy_eV_per_atom": -2.816, "structure_is_from": "Alexandria"}, {"formula": "KMn2O4", "space_group": "Pmmn", "share_of_atoms": 0.175, "formation_energy_eV_per_atom": -2.007, "structure_is_by_analogy": true}, {"formula": "NpO2", "space_group": "Fm-3m", "share_of_atoms": 0.113, "formation_energy_eV_per_atom": -3.662, "structure_is_from": "the Materials Project"}], "energy_above_that_mixture_meV_per_atom": 13}, "notes_on_the_results": {"notes": ["Through its 6 O, Mn shares corners with 6 Np. Through its 6 O, Np shares corners with 2 Mn and 4 Np (Np–O–Np 180°). That count leaves out K.", "Occupations of the d and f shells' natural orbitals, out of 1 for each spin, with U = 1.7 eV on Mn and 1 eV on Np: Mn, majority 1.00 × 3, 0.97 × 2 and minority 0.08 × 2, 0.02 × 3; Np, majority 1.00, 0.49, 0.31 × 2, 0.16 × 2, 0.10 and minority 0.33, 0.22 × 2, 0.14 × 2, 0.10, 0.00. These 5f orbitals are found without spin–orbit coupling, which would mix them, so the real states are combinations of them.", "The electrons with a U may settle in several states, and this is the lowest that a search found in this cell.", "Whether the band gap is direct is left open, since the calculated cell, of 40 atoms, is nearly 8 copies of a smaller one, whose bands it folds together.", "Its band edges weren't searched for again with spin–orbit coupling, so its gap with that may be too wide."]}, "run_times": {"relaxation_and_ground_state": ["The learned potential PET-OMat, first guess at the structure, which DFT may not use (20 atoms): 11 s on 4 vCPUs (AMD EPYC).", "r²SCAN+U single point, 10 runs (spin-polarised): from 9 s (20 atoms, 3×3×3 k-mesh, light settings) to 43 s (40 atoms, 3×3×3 k-mesh, light settings) on 4 vCPUs, summing to 3.9 min.", "r²SCAN+U single point, 4 runs (spin-polarised): from 25 s (20 atoms, 32 k-points) to 37 s (40 atoms, 5×5×5 k-mesh) on 16 vCPUs (Intel Xeon), summing to 2.2 min.", "r²SCAN+U search for the lowest filling of the orbitals, 2 runs (spin-polarised, light settings): 12 s (40 atoms, 4 k-points) and 84 s (20 atoms, 2×2×2 k-mesh) on 4 vCPUs.", "r²SCAN+U relaxation (20 atoms, 32 k-points, spin-polarised, 5 steps): 43 s on 16 vCPUs (Intel Xeon).", "r²SCAN+U single point with band energies, 3 runs (40 atoms, spin-polarised): from 30 s (3×3×3 k-mesh, bands at 10 k-points) to 79 s (5×5×5 k-mesh, bands at 28 k-points) on 16 vCPUs, summing to 2.5 min.", "r²SCAN+U+SOC single point with band energies (40 atoms, 3×3×3 k-mesh, bands at 10 k-points): 13 min on 16 vCPUs (Intel Xeon).", "Together these used 5.2 vCPU-hours."]}}